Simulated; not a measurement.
{"formula": "CsPbYBr6", "space_group": "P312", "property": "orbital make-up of the electronic states", "method": {"name": "r²SCAN+rVV10, with Löwdin's projections of the states", "program": "our DFT code", "known_error": "In our tests on 61 crystals, our DFT code and VASP agreed within 0.05 eV on a centre and 1 point on a share nine times in ten, but another choice of orbitals often changes a share by 10 to 60% of itself, and typically moves a centre by 0.1 eV, or by 0.3 for an early metal's d and 0.7 for a metal's p."}, "notes": ["Our DFT code projects the states on free atoms' orbitals, made orthogonal by Löwdin's method, and our own script averages over energy, so counts and shares are approximate.", "A shell's centre is the mean energy of the middle 80% of its filled states, over all its element's atoms, and its marks are the means around their 10% and 90% points. Its count includes its share of the bonds, so a formally empty shell has one too.", "Energies are from the valence-band top, and states are counted down to −17 eV. A shell may have gaps between its marks, so its centre is a mean and needn't be a level. Weight in a distant band can pull a mark far out, and the centre too.", "The shares of the highest filled and the lowest empty state are means over any states that are degenerate with them. Those within 0.3 eV can differ, since a flatter band nearby can outweigh that state.", "The rest of the states lies in shells that aren't named, such as most elements' outer s, or in no orbital, as between the atoms. Most metals' empty p shells aren't projected on, so their neighbours' counts and shares take in part of that weight.", "The empty d shell of Cs isn't projected on, so the other atoms' shares take in part of that weight.", "The d shell of Y is wide enough to take in part of the neighbours' states, so its weight in the filled states can be too high.", "These states are calculated without spin–orbit coupling, which would split Br 4p, Cs 5p and Pb 6p.", "The remaining notes are on the crystal's structure and ground state.", "The gap of a halide in r²SCAN+rVV10 is typically 25 to 35% too narrow, by our tests.", "With spin–orbit coupling a gap in r²SCAN+rVV10 is usually too narrow, so it needn't be nearer the real one than the gap without."], "values": {"filled_shells": {"Cs 5p": {"electrons_per_atom": 6.0, "centre_eV": -6.69, "lower_mark_eV": -6.8, "upper_mark_eV": -6.6}, "Pb 6s": {"electrons_per_atom": 2.0, "centre_eV": -6.09, "lower_mark_eV": -7.4, "upper_mark_eV": -0.2}, "Pb 6p": {"electrons_per_atom": 1.3, "centre_eV": null, "lower_mark_eV": null, "upper_mark_eV": -1.5}, "Y 4d": {"electrons_per_atom": 1.6, "centre_eV": null, "lower_mark_eV": null, "upper_mark_eV": -1.2}, "Br 4p": {"electrons_per_atom": 5.5, "centre_eV": -1.46, "lower_mark_eV": -2.5, "upper_mark_eV": -0.6}}, "shares_within_0.3_eV_of_the_valence_band_top_percent": {"Br 4p": 81, "Pb 6s": 16, "Y 4d": 2, "the rest": 1}, "shares_within_0.3_eV_of_the_conduction_band_bottom_percent": {"Y 4d": 59, "Pb 6p": 26, "Br 4p": 7, "the rest": 8}, "shares_of_the_highest_filled_state_percent": {"Br 4p": 82, "Pb 6s": 16, "Y 4d": 1, "the rest": 1}, "shares_of_the_lowest_empty_state_percent": {"Pb 6p": 49, "Y 4d": 36, "Br 4p": 6, "the rest": 8}}, "structure": {"cell": {"a": 7.639, "c": 7.369}, "sites": [["Cs", "1a", 0, 0, 0], ["Pb", "1d", "1/3", "2/3", 0.5], ["Y", "1f", "2/3", "1/3", 0.5], ["Br", "6l", 0.3928, 0.0214, 0.7263]], "relaxed_in": "r²SCAN+rVV10", "starting_structure": "a calculated one from the Alexandria database"}, "ground_state": {"method": "r²SCAN+rVV10", "program": "our DFT code", "energy_above_hull_meV_per_atom": 47, "magnetic_order": "none"}, "notes_on_the_results": {"notes": ["Part of Pb 6p lies far down, among the s bands, which pull its lower mark down to −13.7 eV, and can pull its centre too, which comes out at −3.53 eV, so neither is given as a value.", "Part of Y 4d lies far down, among the s bands, which pull its lower mark down to −13.1 eV, and can pull its centre too, which comes out at −2.97 eV, so neither is given as a value.", "The highest energy at which Cs 5p holds most of the states is −6.57 eV, and the next band begins 3.80 eV above that."]}, "run_times": {"this_property": ["Our DFT code, r²SCAN+rVV10 single point with density of states (9 atoms, 4×4×4 k-mesh, 648-point k-mesh for the density of states): 26 s on 16 vCPUs (Intel Xeon)."]}}